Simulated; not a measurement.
{"formula": "Mo2N", "space_group": "I4_1/amd", "property": "the thermal expansion, the Grüneisen parameter, and the volume and bulk modulus when warm", "method": {"name": "quasi-harmonic phonons, starting from the crystal as relaxed in r²SCAN", "program": "The DFT code; the learned potential PET-OMAD; the learned potential PET-MAD; the learned potential PET-OMat", "settings": {"functional": "r2SCAN", "axes": false}, "run_in": "r²SCAN", "as_run": ["Thermal expansion, quasi-harmonic to first order, in the DFT code with r²SCAN. There is no quasi-harmonic expansion, since the crystal is unstable at the volume that it has at rest, with an imaginary mode of 48i cm⁻¹ at q = (1/2, 0, 0), which has 91% of its kinetic energy on Mo. Here q is in the reciprocal axes of the conventional cell."], "in_general": "Phonons at a few wavevectors are calculated with the crystal pulled and pushed, after relaxing it in the chosen functional. Grüneisen's relation gives the expansion, at the volume of 0 K. Further anharmonicity and magnetic disorder are left out. For 50 simple crystals at 300 K, PBEsol and r²SCAN were typically 5–10% off measurement, and one time in ten a quarter off (Adachi, 2009; Corruccini and Gniewek, 1961; others). The DFT code gives the forces and stresses. Our own scripts take the compliance and the phonons by finite differences, and sum over the modes. Learned potentials, on structures that they relaxed, usually guide the choice of wavevectors and swelling."}, "values": {"mean_linear_thermal_expansion_at_300_K_by_r²SCAN_in_10⁻⁶/K": null, "mean_linear_thermal_expansion_from_300_to_1000_K_by_r²SCAN_in_10⁻⁶/K": null, "mean_Grüneisen_parameter_at_300_K_by_r²SCAN": null, "thermal_pressure_coefficient_at_300_K_by_r²SCAN_in_MPa/K": null, "Reuss_bulk_modulus_at_300_K_by_r²SCAN_in_GPa": null, "heat_capacity_at_constant_pressure_at_300_K_by_r²SCAN_in_J/(K·mol_of_atoms)": null, "volume_at_300_K_with_vibrations_by_r²SCAN_in_Å³_per_atom": null, "mean_linear_thermal_expansion_at_300_K_in_the_full_quasi-harmonic_approximation_by_r²SCAN_in_10⁻⁶/K": null, "share_of_the_positive_part_of_the_expansion_at_300_K_that_modes_with_a_negative_Grüneisen_parameter_cancel_by_r²SCAN_in_%": null}, "structure": {"origin_choice": 2, "cell": {"a": 4.256, "c": 7.922}, "sites": [["Mo", "8e", 0, 0.25, 0.1386], ["N", "4a", 0, 0.75, 0.125]], "relaxed_in": "r²SCAN", "starting_structure": "a measured one from the Crystallography Open Database"}, "notes_on_the_results": {"notes": ["Thermal expansion, quasi-harmonic to first order, in the DFT code with r²SCAN. There is no quasi-harmonic expansion, since the crystal is unstable at the volume that it has at rest, with an imaginary mode of 48i cm⁻¹ at q = (1/2, 0, 0), which has 91% of its kinetic energy on Mo. Here q is in the reciprocal axes of the conventional cell."]}, "run_times": {"this_calculation": ["The learned potential PET-OMAD, relaxation, and quasi-harmonic phonons in supercells (6-atom unit cell): 48 s on 4 vCPUs (AMD EPYC).", "The learned potential PET-MAD, relaxation, and quasi-harmonic phonons in supercells (6-atom unit cell): 60 s on 4 vCPUs (AMD EPYC).", "The learned potential PET-OMat, relaxation, and quasi-harmonic phonons in supercells (6-atom unit cell): 47 s on 4 vCPUs (AMD EPYC).", "The learned potential PET-MAD, search for soft phonons and shears in small supercells, with nothing relaxed (6-atom unit cell, 18 irreducible q-points): 40 s on 4 vCPUs (AMD EPYC).", "The learned potential PET-OMat, search for soft phonons and shears in small supercells, with nothing relaxed (6-atom unit cell, 18 irreducible q-points): 27 s on 4 vCPUs (AMD EPYC).", "r²SCAN single point, 15 runs: from 5 s (6 atoms, 1,152 k-points) to 13 s (12 atoms, 576 k-points) on 4 vCPUs, summing to 1.7 min.", "r²SCAN single point, 16 runs (24 atoms): from 5 s (288 k-points) to 50 s (96 k-points) on 16 vCPUs, summing to 7.9 min.", "Together these used 2.5 vCPU-hours."]}}